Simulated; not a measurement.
{"series": "A metal's adatom takes a ligand from the terrace and desorbs (the metal and its face: Ru on Ru(10-10); the atoms of that element that it already has: 0; its other ligands, which are O atoms: 3; the atoms of that element on the cell's terrace: 1)", "what_changes": "the element that it takes", "about": "These values are gathered from the members' own records, and the series may have further members that aren't given here. A pair of members is compared in the methods that have both. The methods disagree on it if two put it in opposite orders, each by more than any stated margin, and it's otherwise too close to tell if one is within that margin. Signs are counted likewise. A percentage is null where the mean size is within the margin. Agreement between methods doesn't show that they're right.", "quantities": [{"quantity": "the barrier to the ligand's uptake, from the lowest earlier minimum, in eV", "methods_and_checks": ["Plane-wave PAW DFT on slabs in the DFT code, with no zero-point terms. A learned potential proposed the structures, r²SCAN+rVV10 converged them, and any other method is a single point on those. This sort of step hasn't been checked against measurements. In a related check of 14 measured bonds of H, O, Cl and I atoms to metals, r²SCAN+rVV10 overbound by a mean 12% (28% in the four with a halogen), where RPBE erred by 5%. The methods' agreement is therefore also counted without them. Each member's path starts from just one arrangement. So a difference of several tenths of an eV, or as much as a barrier itself, may only reflect the side from which the ligand comes, or a missed path."], "members": [{"member": "F", "note": "Its own record lists a doubt. It counts from a form of the surface 0.12 eV below the prepared one.", "r²SCAN+rVV10": 0.32, "rev-vdW-DF2": 0.29, "RPBE": 0.29}, {"member": "Cl", "note": "Its own record lists a doubt. The barrier's saddle is that of the approach across the terrace, with the new bond's atoms still 3.4 Å apart.", "r²SCAN+rVV10": 0.53, "rev-vdW-DF2": 0.52, "RPBE": 0.49}], "agreement": {"margin": 0.03, "rev-vdW-DF2 against r²SCAN+rVV10": {"on_each_member's_sign": {"agree": 2, "disagree": 0}, "on_each_pair's_order": {"agree": 1, "disagree": 0}, "mean_difference": -0.02, "mean_absolute_difference_as_percent_of_the_mean_size": 4.7, "mean_absolute_difference_in_changes_between_members_as_percent_of_their_mean_size": 9.5}, "RPBE against r²SCAN+rVV10": {"on_each_member's_sign": {"agree": 2, "disagree": 0}, "on_each_pair's_order": {"agree": 1, "disagree": 0}, "mean_difference": -0.035, "mean_absolute_difference_as_percent_of_the_mean_size": 8.2, "mean_absolute_difference_in_changes_between_members_as_percent_of_their_mean_size": 4.8}}}, {"quantity": "the reaction energy of the ligand's uptake, to the lowest adsorbed product found, in eV", "methods_and_checks": ["Plane-wave PAW DFT on slabs in the DFT code, with no zero-point terms. A learned potential proposed the structures, r²SCAN+rVV10 converged them, and any other method is a single point on those. This sort of step hasn't been checked against measurements. In a related check of 14 measured bonds of H, O, Cl and I atoms to metals, r²SCAN+rVV10 overbound by a mean 12% (28% in the four with a halogen), where RPBE erred by 5%. The methods' agreement is therefore also counted without them."], "members": [{"member": "F", "note": "Its own record lists a doubt. It counts from a form of the surface 0.12 eV below the prepared one.", "r²SCAN+rVV10": 0.03, "rev-vdW-DF2": 0.11, "RPBE": 0.19}, {"member": "Cl", "note": "Its own record lists a doubt.", "r²SCAN+rVV10": 0.08, "rev-vdW-DF2": 0.15, "RPBE": 0.26}], "agreement": {"margin": 0.03, "rev-vdW-DF2 against r²SCAN+rVV10": {"on_each_member's_sign": {"agree": 1, "disagree": 0, "too_close_to_tell": 1}, "on_each_pair's_order": {"agree": 1, "disagree": 0}, "mean_difference": 0.075, "mean_absolute_difference_as_percent_of_the_mean_size": 136.4, "mean_absolute_difference_in_changes_between_members_as_percent_of_their_mean_size": 20.0}, "RPBE against r²SCAN+rVV10": {"on_each_member's_sign": {"agree": 1, "disagree": 0, "too_close_to_tell": 1}, "on_each_pair's_order": {"agree": 1, "disagree": 0}, "mean_difference": 0.17, "mean_absolute_difference_as_percent_of_the_mean_size": 309.1, "mean_absolute_difference_in_changes_between_members_as_percent_of_their_mean_size": 40.0}}}, {"quantity": "the desorption energy of the lowest adsorbed product found, in eV", "methods_and_checks": ["Plane-wave PAW DFT on slabs in the DFT code, with no zero-point terms. A learned potential proposed the structures, r²SCAN+rVV10 converged them, and any other method is a single point on those. This sort of step hasn't been checked against measurements. In a related check of 14 measured bonds of H, O, Cl and I atoms to metals, r²SCAN+rVV10 overbound by a mean 12% (28% in the four with a halogen), where RPBE erred by 5%. The methods' agreement is therefore also counted without them."], "members": [{"member": "F", "note": "Its own record lists a doubt.", "r²SCAN+rVV10": 7.67, "rev-vdW-DF2": 7.12, "RPBE": 5.23}, {"member": "Cl", "note": "Its own record lists a doubt.", "r²SCAN+rVV10": 8.21, "rev-vdW-DF2": 7.67, "RPBE": 5.61}], "agreement": {"margin": 0.03, "all methods but RPBE": {"on_each_member's_sign": {"agree": 2, "disagree": 0}, "on_each_pair's_order": {"agree": 1, "disagree": 0}}, "all methods": {"on_each_member's_sign": {"agree": 2, "disagree": 0}, "on_each_pair's_order": {"agree": 1, "disagree": 0}}, "rev-vdW-DF2 against r²SCAN+rVV10": {"on_each_member's_sign": {"agree": 2, "disagree": 0}, "on_each_pair's_order": {"agree": 1, "disagree": 0}, "mean_difference": -0.545, "mean_absolute_difference_as_percent_of_the_mean_size": 6.9, "mean_absolute_difference_in_changes_between_members_as_percent_of_their_mean_size": 1.9}, "RPBE against r²SCAN+rVV10": {"on_each_member's_sign": {"agree": 2, "disagree": 0}, "on_each_pair's_order": {"agree": 1, "disagree": 0}, "mean_difference": -2.52, "mean_absolute_difference_as_percent_of_the_mean_size": 31.7, "mean_absolute_difference_in_changes_between_members_as_percent_of_their_mean_size": 29.6}}}, {"quantity": "the reaction energy, to the product in the gas, in eV", "methods_and_checks": ["Plane-wave PAW DFT on slabs in the DFT code, with no zero-point terms. A learned potential proposed the structures, r²SCAN+rVV10 converged them, and any other method is a single point on those. This sort of step hasn't been checked against measurements. In a related check of 14 measured bonds of H, O, Cl and I atoms to metals, r²SCAN+rVV10 overbound by a mean 12% (28% in the four with a halogen), where RPBE erred by 5%. The methods' agreement is therefore also counted without them."], "members": [{"member": "F", "note": "Its own record lists a doubt. It counts from a form of the surface 0.12 eV below the prepared one.", "r²SCAN+rVV10": 7.7, "rev-vdW-DF2": 7.24, "RPBE": 5.42}, {"member": "Cl", "note": "Its own record lists a doubt.", "r²SCAN+rVV10": 8.29, "rev-vdW-DF2": 7.82, "RPBE": 5.87}], "agreement": {"margin": 0.03, "all methods but RPBE": {"on_each_member's_sign": {"agree": 2, "disagree": 0}, "on_each_pair's_order": {"agree": 1, "disagree": 0}}, "all methods": {"on_each_member's_sign": {"agree": 2, "disagree": 0}, "on_each_pair's_order": {"agree": 1, "disagree": 0}}, "rev-vdW-DF2 against r²SCAN+rVV10": {"on_each_member's_sign": {"agree": 2, "disagree": 0}, "on_each_pair's_order": {"agree": 1, "disagree": 0}, "mean_difference": -0.465, "mean_absolute_difference_as_percent_of_the_mean_size": 5.8, "mean_absolute_difference_in_changes_between_members_as_percent_of_their_mean_size": 1.7}, "RPBE against r²SCAN+rVV10": {"on_each_member's_sign": {"agree": 2, "disagree": 0}, "on_each_pair's_order": {"agree": 1, "disagree": 0}, "mean_difference": -2.35, "mean_absolute_difference_as_percent_of_the_mean_size": 29.4, "mean_absolute_difference_in_changes_between_members_as_percent_of_their_mean_size": 23.7}}}]}